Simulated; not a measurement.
{"formula": "Ag7In2Sn2", "space_group": "C2/m", "property": "Mössbauer parameters", "of": {"nucleus": "119Sn"}, "method": {"name": "r²SCAN", "program": "dft", "known_error": "In our tests its isomer shifts missed 27 measured ones by 0.12 mm/s on average, and its splittings were typically a quarter off, and too large for tin(II)."}, "notes": ["The parameters are for atoms at rest. Velocities are for the γ ray of 23.87 keV. The splitting has the sign of eQVzz, for the excited level's tabulated quadrupole moment Q of −132 mb (Stone, IAEA, INDC(NDS)-0833, 2021).", "The isomer shift is against CaSnO₃ or SnO₂, from the density at the nucleus by a straight line that is fitted to the measured shifts of 27 sites. How well it ranks similar crystals hasn't been tested.", "Spin–orbit coupling is left out, which can move the gradients at and beside In and Sn. In our tests it moved some heavy elements' by next to nothing, and Bi's in Bi₂Se₃ by over half.", "The remaining notes are on the crystal's structure and ground state.", "r²SCAN puts grey tin, the reference for Sn, about 0.1 eV per atom too far below white tin, the metal (against the real difference in Mehl et al., arXiv:2010.07168). So a metal's formation energy can be about 0.1 eV too high for each Sn atom, as our fit to measured intermetallics also finds, with a wide scatter. That changes its energy above the hull only where elemental Sn is a competing phase."], "values": {"sites": {"Sn": {"isomer_shift_mm_per_s": 2.47, "quadrupole_splitting_mm_per_s": 0.63, "Vzz_1e21_V_per_m2": -7.35, "asymmetry": 0.47, "Vzz_axis": "along a"}}}, "structure": {"cell": {"a": 9.073, "b": 7.654, "c": 7.383, "beta": 115.41}, "sites": [["Ag", "2a", 0, 0, 0], ["Ag", "4i", 0.2207, 0, 0.4326], ["Ag", "8j", 0.1447, 0.3122, 0.1973], ["In", "4i", 0.3411, 0, 0.1291], ["Sn", "4h", 0, 0.2341, 0.5]], "relaxed_in": "r²SCAN", "starting_structure": "a calculated one from the Alexandria database"}, "ground_state": {"method": "r²SCAN", "program": "dft", "energy_above_hull_meV_per_atom": 123, "magnetic_order": "none"}, "notes_on_the_results": {"notes": ["By Löwdin's projections, Sn's valence shell holds 1.65 s and 2.83 p electrons, of which the p orbital along the axis of Vzz holds 1.08 electrons, and the two across it 0.88 each on average. These counts move charge from anions to cations, so they compare only between sites with like neighbours, and to about 0.03 electron. In our tests such counts followed large changes of a gradient, but not always those of about 10%. In a few test crystals an s electron was worth about +3.6 mm/s of shift, and a p electron −0.4."]}, "run_times": {"this_property": ["r²SCAN single point with electric field gradients, 2 runs (11 atoms): 8 s (378 k-points) and 16 s (847 k-points) on 16 vCPUs (AMD EPYC).", "r²SCAN single point (11 atoms, 378 k-points): 36 s on 16 vCPUs (Intel Xeon).", "Together these used 16 vCPU-minutes."]}}